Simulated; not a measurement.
{"formula": "PuTiCl6", "space_group": "C2/m", "property": "electric field gradients and quadrupole couplings", "method": {"name": "r²SCAN+U+rVV10 (U = 1.4 eV on Ti)", "program": "dft", "known_error": "In our tests on 74 crystals, none a known magnet or with a U, 83 quadrupole couplings lay typically 10% from the measured ones, but small ones can be far off, and in four salts with nearly degenerate d orbitals Fe's Mössbauer splittings were mostly 1.6 to 3 times too large."}, "notes": ["The gradients are for atoms at rest. Vzz is the tensor's principal value of largest size. A coupling is the size of eQVzz/h, for the isotope's tabulated quadrupole moment Q (Stone, IAEA, INDC(NDS)-0833, 2021). A site's number counts its element's sites in the structure's order.", "Spin–orbit coupling is left out, which can move the gradients at and beside Pu. In our tests it moved some heavy elements' by next to nothing, and Bi's in Bi₂Se₃ by over half.", "The gradients are those of the magnetic state, whose order, uneven filling of the orbitals or slight distortion can give a site a gradient or an asymmetry that the structure's symmetry forbids. Where it makes a site's atoms differ, the largest is given. An NQR line leaves out the hyperfine field of that order, which would split it.", "The remaining notes are on the crystal's structure and ground state.", "A partly filled 5f shell has several states in r²SCAN, and a calculation can end in one that is up to 0.1 eV per atom above the lowest, with another gap and another ranking of the magnetic orders.", "r²SCAN puts the filled 5f levels of plutonium too high and the empty ones too low, so the real gap may be much wider than r²SCAN's, as it was by 1.5 to 2 eV in our tests of three dioxides.", "With spin–orbit coupling a gap in r²SCAN+U+rVV10 is usually too narrow, so it needn't be nearer the real one than the gap without.", "r²SCAN+U+rVV10 can choose the wrong magnetic order, or give one to a crystal that really has none."], "caution": "Some of these results are doubtful; see the notes after them.", "values": {"sites": {"Pu": {"Vzz_1e21_V_per_m2": null}, "Ti": {"Vzz_1e21_V_per_m2": 8.73, "asymmetry": 0.14, "isotope": "49Ti", "quadrupole_coupling_size_MHz": 52.1, "highest_NQR_line_MHz": 11.2}, "Cl1": {"Vzz_1e21_V_per_m2": 10.3, "asymmetry": 0.06, "Vzz_axis": "towards a neighbouring Ti", "isotope": "35Cl", "quadrupole_coupling_size_MHz": 20.4, "highest_NQR_line_MHz": 10.2}, "Cl2": {"Vzz_1e21_V_per_m2": 5.95, "asymmetry": 0.95, "Vzz_axis": "towards a neighbouring Ti", "isotope": "35Cl", "quadrupole_coupling_size_MHz": 11.8, "highest_NQR_line_MHz": 6.7}}}, "structure": {"cell": {"a": 6.465, "b": 10.733, "c": 6.353, "beta": 106.43}, "sites": [["Pu", "2a", 0, 0, 0], ["Ti", "2d", 0, 0.5, 0.5], ["Cl", "4i", 0.2527, 0, 0.7206], ["Cl", "8j", 0.215, 0.3396, 0.7388]], "relaxed_in": "r²SCAN+U+rVV10 (U = 1.4 eV on Ti)", "starting_structure": "a calculated one from the Alexandria database"}, "ground_state": {"method": "r²SCAN+U+rVV10", "program": "dft", "energy_above_hull_meV_per_atom": 71, "magnetic_order": "ferromagnetic", "kind_of_order_is_decided_in_this_method": false}, "notes_on_the_results": {"notes": ["In 10²¹ V/m², Vzz comes out as −12.7 (asymmetry 0.89) at Pu. That isn't given as a value, since the f shell may be partly filled, and this calculation can't be relied on for which of its orbitals are filled.", "By Löwdin's projections, Cl1's p orbital along the axis of Vzz holds 1.70 electrons, and the two across it 1.86 each on average; Cl2's p orbital along the axis of Vzz holds 1.74 electrons, and the two across it 1.83 each on average. These counts move charge from anions to cations, so they compare only between sites with like neighbours, and to about 0.03 electron. In our tests an imbalance of under 0.2 electron followed the gradient poorly.", "Where the asymmetry is near 1, Vzz's sign and axis say little.", "The remaining notes are on the crystal's structure and ground state.", "The ground state's moments on plutonium are the spins alone, without the orbital moments that spin–orbit coupling brings. The real moments on plutonium, and their order, may be quite different, or they may vanish.", "The magnetic order is undecided, since the lowest states are too close to rank with confidence.", "The electrons with a U may settle in several states, and this is the lowest that a search found in this cell."]}, "run_times": {"this_property": ["r²SCAN+U+rVV10 single point with electric field gradients (8 atoms, 192 k-points, spin-polarised): 70 s on 16 vCPUs (Intel Xeon).", "r²SCAN+U+rVV10 single point (8 atoms, 192 k-points, spin-polarised): 56 s on 16 vCPUs (Intel Xeon).", "Together these used 34 vCPU-minutes."]}}